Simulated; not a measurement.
{"formula": "CsSmSiS4", "space_group": "P2_12_12_1", "property": "point defect", "of": {"defect": "N on S's site", "site": ["S", "4a", 0.1061, 0.246, 0.8482]}, "method": {"name": "HSE06 supercell at one k-point, with the atoms held where r²SCAN+rVV10 left them after a search in PBEsol, and corrected for its size", "program": "VASP 6.6.1, with our DFT code for the band gap and the permittivities, and pydefect 0.10.1 for the correction"}, "notes": ["Charges from +1 to −1 were calculated, in a supercell of 112 atoms whose images lie 13.4 Å apart. There, at one mean-value k-point, away from Γ, VASP relaxed twelve defect structures with PBEsol, and then, with r²SCAN+rVV10, the best at each charge that the defect held. A relaxation stops, often at its first step in the second functional, once it is predicted to gain under 4 meV more in the first or 8 meV in the second, and that gain is counted. One that runs out of steps may have up to 50 meV left. The size correction (after Kumagai and Oba) uses a static permittivity of 6.3 to 11.0 by axis. Of three sites it is on the one that is lowest at a charge of −1, by 0.28 and 0.66 eV in PBEsol. Its other charges were started only there, and on another site its levels may differ. Of the four sites that S has, only three were calculated.", "Only the nearest neighbours are listed, so longer bonds may be left out.", "The remaining notes are on the crystal's structure and ground state.", "Sm is calculated as trivalent, with its 4f electrons held in the core, so their moment and levels are left out. Its PAW file is pslibrary's, regenerated with an added f projector that was set by agreement with VASP.", "Sm's empty 4f level may really lie below the conduction band, and narrow the gap.", "The gap in r²SCAN+rVV10 is usually too narrow, unless a real 4f level lies inside it."], "caution": "Some of these results are doubtful; see the notes after them.", "values": {"host_band_gap_eV": 3.82, "stable_charges": [1, 0, -1], "transition_levels": [{"charges": "+1/0", "above_valence_band_eV": 1.1, "below_conduction_band_eV": 2.72}, {"charges": "0/-1", "above_valence_band_eV": 1.17, "below_conduction_band_eV": 2.65}]}, "structure": {"cell": {"a": 6.378, "b": 6.708, "c": 17.629}, "sites": [["Cs", "4a", -0.0032, 0.0098, 0.0325], ["Sm", "4a", 0.2069, 0.5164, 0.728], ["Si", "4a", 0.2109, 0.0182, 0.3353], ["S", "4a", 0.0517, 0.5147, 0.0933], ["S", "4a", 0.0698, 0.7489, 0.8564], ["S", "4a", 0.1061, 0.246, 0.8482], ["S", "4a", 0.1181, 0.0651, 0.221]], "relaxed_in": "r²SCAN+rVV10", "starting_structure": "a measured one from the Crystallography Open Database"}, "ground_state": {"method": "r²SCAN+rVV10", "program": "our DFT code", "energy_above_hull_meV_per_atom": 0, "magnetic_order_without_4f_moments": "none"}, "notes_on_the_results": {"notes": ["VASP then ran HSE06 on three of the defect's structures and on the perfect cell, with the atoms held. Those are the states that were stable in r²SCAN or might become so, and the hybrid hasn't tested any other charge. The valence-band top is the perfect cell's highest level, moved by r²SCAN's step from its k-point to the true top, and the gap of 3.8 eV is HSE06's by our DFT code. The 4f electrons of Sm are held in the core, so any band edge, level or trapping that they would bring is left out.", "As the Fermi level rises through the gap, the defect's charge goes from +1 to 0, then −1. (+1/0) lies 1.10 eV above the valence-band top and 2.72 eV below the conduction-band bottom. (0/−1) lies 1.17 eV above the valence-band top and 2.65 eV below the conduction-band bottom.", "Counting from the valence-band top, the study from r²SCAN+rVV10's energies, in the same gap, has (+1/0) at 0.94 eV; (0/−1) at 1.21 eV.", "At a charge of −1, it has 1 Si at 1.68 Å and 2 Sm at 2.27 to 2.31 Å, where S had 1 Si at 2.13 Å and 2 Sm at 2.86 Å, and lies 0.7 Å off the site. At a charge of 0, with one unpaired electron and 69% of the atoms' spin on one N, it has 1 Si at 1.71 Å and 2 Sm at 2.39 to 2.45 Å, where S had 1 Si at 2.13 Å and 2 Sm at 2.86 Å, and lies 0.9 Å off the site. At a charge of +1, it has 1 Si at 1.73 Å, 1 S at 1.83 Å and 2 Sm at 2.47 to 2.56 Å, where S had 1 Si at 2.13 Å and 2 Sm at 2.86 Å, and lies 1.4 Å off the site.", "The charge 0 is stable by only 0.03 eV, which is within this method's error, so it may not be stable at all. HSE06 often makes so wide a gap too narrow, by a few tenths of an eV or, in the widest, by over 2 eV, so levels may lie further from one edge or both than is given, and one just inside the true gap may be missed."], "on_the_method": {"known_error": "Only two deep acceptors' levels were checked, which were 0.06 and 0.13 eV deeper than measured."}}, "run_times": {"this_property": ["Our DFT code, r²SCAN single point, 2 runs (28 atoms): 24 s (12 k-points) and 89 s (60 k-points) on 4 vCPUs (Intel Xeon).", "Our DFT code, r²SCAN single point with band energies, 3 runs (28 atoms): from 26 s (12 k-points, bands at 13 k-points) to 70 s (36 k-points, bands at 4 k-points) on 4 vCPUs, summing to 2.3 min.", "Our DFT code, HSE06 single point with band energies (28 atoms, 8 k-points, bands at 2 k-points): 3.4 min on 32 vCPUs (Intel Xeon).", "Our DFT code, r²SCAN DFPT Γ-point phonons, permittivity and Born charges with their ground state (28 atoms, 12 k-points, 72-point k-mesh for the field's response in a reduced basis): 9.1 min on 16 vCPUs (AMD EPYC).", "pydefect, finite-size charge corrections, 13 runs: 2 to 4 s each on 4 vCPUs, summing to 36 s.", "Its runs, timed or not, include those on the perfect crystal, and the semilocal search for the defect's structures."]}}